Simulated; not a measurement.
{"material": "amorphous Co₆₅B₂₅Fe₅P₅", "nominal_atomic_percent": {"B": 25.0, "Co": 65.0, "Fe": 5.0, "P": 5.0}, "how_its_cells_were_made": "The learned potential PET-OMat-S 1.0 cooled 4 melts of about 100 atoms (starting temperature 2400 to 2700 K) at 67 to 74 K/ps, with its pressure corrected to DFT's, to 45% of their starting temperature, and then to 300 K in a few ps. VASP, in r²SCAN at one k-point, with collinear spin from a ferromagnetic start, then relaxed each glass's atoms and volume at 0 K. So fast a quench leaves more disorder than a real glass has, and the composition may really crystallise or unmix.", "cell": "Number 4 of 4. One cell's values scatter about the glass's.", "atoms_in_the_cell": {"B": 25, "Co": 66, "Fe": 5, "P": 5}, "structure": {"method": "A learned potential's quench, relaxed in r²SCAN by VASP.", "cubic_cell_side_angstrom": 9.846, "positions_angstrom": {"B": [[1.3, 2.57, 0.03], [1.02, 5.61, 1.33], [8.85, 3.19, 7.21], [2.25, 8.29, 2.53], [1.35, 3.33, 4.67], [5.08, 8.93, 7.63], [7.13, 7.39, 0.98], [4.64, 5.12, 6.37], [5.72, 9.73, 3.9], [0.31, 8.14, 5.87], [9.48, 0.96, 4.14], [8.59, 1.28, 7.03], [7.21, 8.6, 4.27], [7.65, 5.53, 4.05], [4.45, 2.34, 0.93], [9.69, 7.75, 9.16], [7.32, 6.36, 7.82], [3.59, 3.51, 2.09], [6.58, 8.02, 7.38], [0.84, 5.03, 4.67], [1.29, 3.9, 8.67], [6.42, 1.36, 3.14], [8.42, 3.38, 1.83], [7.71, 4.1, 0.34], [2.8, 0.16, 3.0]], "Co": [[5.42, 3.13, 3.0], [2.84, 6.45, 1.8], [1.62, 6.57, 6.13], [9.32, 5.01, 2.91], [2.89, 4.6, 5.32], [6.91, 4.93, 2.21], [5.95, 6.92, 3.82], [0.6, 2.1, 8.02], [2.35, 1.93, 1.71], [3.12, 2.28, 8.91], [9.48, 2.45, 5.44], [6.42, 4.7, 7.28], [3.38, 2.75, 4.0], [4.96, 6.8, 7.55], [1.6, 1.3, 4.24], [0.13, 2.57, 2.9], [5.7, 8.77, 5.69], [6.74, 2.33, 1.23], [0.46, 7.33, 2.55], [8.34, 4.58, 5.73], [3.41, 8.87, 8.74], [6.32, 9.07, 1.98], [3.7, 8.81, 1.21], [9.19, 8.88, 4.16], [4.4, 0.88, 7.24], [5.03, 4.26, 0.91], [0.7, 4.32, 6.7], [4.25, 5.2, 3.23], [8.93, 8.76, 1.06], [7.08, 6.67, 5.83], [6.55, 5.8, 9.59], [2.24, 6.51, 3.95], [1.5, 7.93, 0.48], [5.94, 4.54, 4.87], [9.49, 1.56, 0.74], [2.29, 2.33, 6.26], [7.96, 7.23, 2.82], [0.44, 0.31, 6.15], [5.06, 0.61, 9.84], [0.81, 9.84, 2.32], [7.8, 7.92, 8.91], [2.52, 4.28, 0.49], [5.66, 2.54, 8.71], [7.48, 0.74, 4.92], [1.73, 8.75, 4.46], [9.26, 6.66, 7.19], [8.61, 4.76, 8.46], [9.17, 0.05, 8.58], [5.26, 6.78, 1.66], [3.87, 6.32, 9.63], [9.4, 6.56, 4.76], [4.53, 3.18, 6.63], [1.82, 4.33, 2.86], [0.98, 5.91, 9.0], [0.04, 4.0, 0.64], [8.02, 2.38, 8.87], [1.52, 0.39, 9.74], [4.18, 6.67, 5.26], [7.02, 2.53, 6.54], [2.89, 4.83, 7.72], [7.73, 3.06, 3.73], [4.11, 8.37, 3.51], [6.76, 0.29, 7.86], [4.56, 0.92, 2.4], [3.88, 0.56, 4.83], [8.27, 8.78, 6.49]], "Fe": [[8.24, 0.68, 2.53], [5.56, 8.16, 9.57], [1.08, 8.41, 7.81], [3.27, 8.6, 6.26], [8.87, 6.24, 0.69]], "P": [[2.68, 6.97, 7.96], [4.77, 4.54, 8.65], [7.37, 0.39, 0.19], [5.54, 2.09, 4.97], [2.18, 0.56, 7.6]]}}, "density": {"method": "The volume that VASP's r²SCAN gave after the learned potential's quench.", "known_error": "Against 31 measured amorphous metals it was 3% high on average, and its root-mean-square error in a change was 9%.", "g_per_cm3": 7.99}}